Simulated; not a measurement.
{"formula": "NaV2Cl6", "space_group": "C2/m", "property": "electric field gradients and quadrupole couplings", "method": {"name": "r²SCAN+U (U = 1 eV on V)", "program": "dft", "known_error": "In our tests on 74 crystals, none a known magnet or with a U, 83 quadrupole couplings lay typically 10% from the measured ones, but small ones can be far off, and in four salts with nearly degenerate d orbitals Fe's Mössbauer splittings were mostly 1.6 to 3 times too large."}, "notes": ["The gradients are for atoms at rest. Vzz is the tensor's principal value of largest size. A coupling is the size of eQVzz/h, for the isotope's tabulated quadrupole moment Q (Stone, IAEA, INDC(NDS)-0833, 2021). A site's number counts its element's sites in the structure's order.", "The gradients are those of the magnetic state, whose order, uneven filling of the orbitals or slight distortion can give a site a gradient or an asymmetry that the structure's symmetry forbids. Where it makes a site's atoms differ, the largest is given. An NQR line leaves out the hyperfine field of that order, which would split it.", "The remaining notes are on the crystal's structure and ground state.", "r²SCAN+U can choose the wrong magnetic order, or give one to a crystal that really has none.", "With a U, an order of the d orbitals can distort a crystal far more than it really does."], "caution": "Some of these results are doubtful; see the notes after them.", "values": {"sites": {"Na": {"Vzz_1e21_V_per_m2": -0.23, "asymmetry": 0.04, "isotope": "23Na", "quadrupole_coupling_size_MHz": 0.567, "highest_NQR_line_MHz": 0.284}, "V": {"Vzz_1e21_V_per_m2": -3.43, "asymmetry": 0.9, "isotope": "51V", "quadrupole_coupling_size_MHz": 4.32, "highest_NQR_line_MHz": 0.845}, "Cl1": {"Vzz_1e21_V_per_m2": -7.91, "asymmetry": 0.27, "Vzz_axis": "at 85° to its shortest bond (to V)", "isotope": "35Cl", "quadrupole_coupling_size_MHz": 15.6, "highest_NQR_line_MHz": 7.9}, "Cl2": {"Vzz_1e21_V_per_m2": -8.63, "asymmetry": 0.23, "Vzz_axis": "at 87° to its shortest bond (to V)", "isotope": "35Cl", "quadrupole_coupling_size_MHz": 17.1, "highest_NQR_line_MHz": 8.6}}}, "structure": {"cell": {"a": 6.244, "b": 10.917, "c": 6.129, "beta": 90.12}, "sites": [["Na", "2a", 0, 0, 0], ["V", "4h", 0, 0.3344, 0.5], ["Cl", "4i", 0.363, 0, 0.2742], ["Cl", "8j", 0.1792, 0.1791, 0.7243]], "relaxed_in": "r²SCAN+U (U = 1 eV on V)", "starting_structure": "a calculated one from the Alexandria database"}, "ground_state": {"method": "r²SCAN+U", "program": "dft", "energy_above_hull_meV_per_atom": 0, "magnetic_order": "ferromagnetic", "kind_of_order_is_decided_in_this_method": false}, "notes_on_the_results": {"notes": ["By Löwdin's projections, Cl1's p orbital along the axis of Vzz holds 1.93 electrons, and the two across it 1.80 each on average; Cl2's p orbital along the axis of Vzz holds 1.94 electrons, and the two across it 1.80 each on average. These counts move charge from anions to cations, so they compare only between sites with like neighbours, and to about 0.03 electron. In our tests an imbalance of under 0.2 electron followed the gradient poorly.", "At Na and V, a coarser mesh of k-points may change the gradient by up to a quarter, or by 0.04 × 10²¹ V/m² where it is small.", "Where the asymmetry is near 1, Vzz's sign and axis say little.", "The remaining notes are on the crystal's structure and ground state.", "The crystal's structure is within 0.1 Å of space group P-31m.", "The crystal's relaxation began in space group P-31m with 9 atoms in the primitive cell, and didn't keep that symmetry.", "The magnetic order is undecided, since the lowest states are too close to rank with confidence.", "The electrons with a U may settle in several states, and this is the lowest that a search found in this cell.", "The crystal comes out as a metal with its U, which suits insulators: a U favours moments, and an order of charges or orbitals that would open a gap can be missed."]}, "run_times": {"this_property": ["r²SCAN+U single point with electric field gradients, 2 runs (9 atoms, spin-polarised): 27 s (900 k-points) and 46 s (1,890 k-points) on 16 vCPUs (AMD EPYC).", "r²SCAN+U single point (9 atoms, 8×8×8 k-mesh, spin-polarised): 20 s on 16 vCPUs (AMD EPYC).", "Together these used 25 vCPU-minutes."]}}